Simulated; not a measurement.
{"formula": "NbOF3", "space_group": "Cmcm", "property": "Seebeck coefficient against doping and temperature", "of": {"carriers": "holes"}, "method": {"name": "Boltzmann equation at a constant relaxation time, on HSE06's bands with spin–orbit coupling, as our own script fitted them to its levels and r²SCAN's", "program": "The DFT code and BoltzTraP2 26.3.1", "known_error": "In our only tests with gaps over 1 eV in r²SCAN, on three oxides and TiCoSb, whose gaps reach 2.2 eV, it fell short of all 14 measured coefficients, typically by a third."}, "notes": ["BoltzTraP2 interpolated the bands from 406 k-points that symmetry leaves distinct, and misses further points near the edges by about 1 meV.", "Each mass is that of one parabolic band with as many holes and the same conductivity or Seebeck coefficient.", "While one sign of carrier conducts, the coefficient depends on how the relaxation time changes with energy, and not on its length. The second set of values has scattering in proportion to the density of states, which in doped crystals missed measurements by more, nearly always falling short, and sometimes had the wrong sign.", "Doping only moves the Fermi level in the static crystal's bands, which is crude at 10²¹ per cm³. Phonon drag and polarons are left out, and whether the crystal can be so doped or so heated isn't calculated.", "The remaining notes are on the crystal's structure and ground state.", "In a wide-gap oxide of Ti, V, Nb, Ta, Mo or W, the gap in r²SCAN+rVV10 is typically 0 to 15% below the measured edge of absorption, by our tests."], "caution": "Some of these results are doubtful; see the notes after them.", "structure": {"cell": {"a": 8.184, "b": 5.575, "c": 5.615}, "sites": [["Nb", "4c", 0, 0.2236, 0.25], ["O", "4a", 0, 0, 0], ["F", "4b", 0, 0.5, 0], ["F", "8g", 0.224, 0.2902, 0.25]], "relaxed_in": "r²SCAN+rVV10", "starting_structure": "a calculated one from the Open Quantum Materials Database"}, "values": {"net_doping_per_cm3": [1e+18, 1e+19, 1e+20, 1e+21], "seebeck_coefficient_microvolt_per_K": {"300 K": [651, 453, 260, 89], "600 K": [730, 531, 334, 145], "900 K": [767, 569, 371, 175]}, "seebeck_coefficient_with_scattering_by_density_of_states_microvolt_per_K": {"300 K": [588, 391, 208, 68], "600 K": [696, 498, 303, 131], "900 K": [752, 554, 357, 174]}, "seebeck_coefficient_by_axis_microvolt_per_K": {"a": {"300 K": [557, 359, 164, 21], "600 K": [641, 443, 248, 87], "900 K": [743, 546, 353, 220]}, "b": {"300 K": [638, 440, 246, 64], "600 K": [695, 497, 298, 97], "900 K": [720, 522, 323, 119]}, "c": {"300 K": [654, 456, 263, 93], "600 K": [735, 537, 340, 150], "900 K": [773, 574, 376, 180]}}, "conductivity_over_relaxation_time_1e18_per_ohm_m_s": {"300 K": [0.021, 0.21, 2.1, 20], "600 K": [0.02, 0.2, 2.0, 19], "900 K": [0.018, 0.18, 1.8, 18]}, "conductivity_over_relaxation_time_by_axis_1e18_per_ohm_m_s": {"a": {"300 K": [0.00059, 0.0058, 0.047, 0.13], "600 K": [0.00025, 0.0025, 0.023, 0.12], "900 K": [0.00017, 0.0017, 0.017, 0.13]}, "b": {"300 K": [0.0098, 0.098, 0.96, 7.6], "600 K": [0.0075, 0.075, 0.74, 5.9], "900 K": [0.0058, 0.058, 0.57, 4.6]}, "c": {"300 K": [0.054, 0.54, 5.3, 51], "600 K": [0.051, 0.51, 5.1, 50], "900 K": [0.049, 0.49, 4.9, 48]}}, "fermi_level_below_the_valence_band_top_eV": {"300 K": [-0.13, -0.07, 0.0, 0.1], "600 K": [-0.31, -0.19, -0.07, 0.08], "900 K": [-0.52, -0.34, -0.16, 0.05]}, "conductivity_mass_in_electron_masses": {"300 K": [1.3, 1.3, 1.3, 1.4], "600 K": [1.4, 1.4, 1.4, 1.5], "900 K": [1.5, 1.5, 1.5, 1.6]}, "seebeck_mass_in_electron_masses": {"300 K": [3.4, 3.4, 3.4, 3.1], "600 K": [3.1, 3.1, 3.1, 2.9], "900 K": [2.8, 2.8, 2.8, 2.6]}, "highest_power_factor_over_relaxation_time_1e10_W_per_m_K2_s": {"300 K": 19, "600 K": 39, "900 K": 54}, "doping_at_that_power_factor_per_cm3": {"300 K": 4e+20, "600 K": 8e+20, "900 K": 1e+21}, "seebeck_coefficient_at_that_power_factor_microvolt_per_K": {"300 K": 154, "600 K": 166, "900 K": 175}, "gap_of_these_bands_eV": 4.04}, "ground_state": {"method": "r²SCAN+rVV10", "program": "dft", "energy_above_hull_meV_per_atom": 0, "magnetic_order": "none"}, "notes_on_the_results": {"notes": ["The bands are r²SCAN's, corrected by a fit to HSE06's own levels at 47 k-points. Near the edges the fit misses a point that is left out of it by about 1 meV, on average.", "The bands have a gap of 4.04 eV, against a gap of 3.05 eV in r²SCAN with spin–orbit coupling.", "Within 0.3 eV of their top, the valence bands have maxima at the zone-boundary point k = (1, 0, 0) (one valley). Here k is in the reciprocal axes of the conventional cell. Valleys with a barrier of under 15 meV between them count as one.", "The values without an axis are for grains of all orientations side by side. It can conduct under 5% as well along a as it does at best, so the coefficient there is of little use.", "The highest power factor is sought among the dopings of 10¹⁷ to 10²¹ per cm³ that give the coefficient the carriers' own sign, and leave the Fermi level within 0.5 eV of the gap. At 900 K it is still rising at one of those limits."]}, "run_times": {"this_property": ["r²SCAN single point, 2 runs (10 atoms): 5 s (72 k-points) and 8 s (300 k-points) on 4 vCPUs (AMD EPYC).", "r²SCAN single point with band energies, 2 runs (10 atoms, 72 k-points): 7 s (bands at 4 k-points) and 9 s (bands at 92 k-points) on 4 vCPUs (AMD EPYC).", "r²SCAN+SOC single point with band energies, 6 runs (10 atoms, 72 k-points): from 6 s (bands at 14 k-points) to 24 s (bands at 138 k-points) on 16 vCPUs (AMD EPYC), summing to 78 s.", "r²SCAN+SOC single point with band energies (10 atoms, 72 k-points, bands at 12 k-points): 12 s on 4 vCPUs (AMD EPYC).", "Gaussian-process model of a hybrid's correction to the bands, 3 runs: 1 to 2 s each on 4 vCPUs (Intel Xeon), summing to 4 s.", "HSE06+SOC single point with band energies, 2 runs (10 atoms, 48 k-points, light settings): 39 s (bands at 15 k-points) and 42 s (bands at 18 k-points) on 16 vCPUs (AMD EPYC).", "BoltzTraP2, band interpolation and Boltzmann transport (10 atoms, 5 bands, 406 irreducible k-points): 4 s on 4 vCPUs (Intel Xeon).", "BoltzTraP2, band interpolation and search for valleys (10 atoms, 5 bands, 406 irreducible k-points): 3 s on 4 vCPUs (Intel Xeon).", "Together these used 46 vCPU-minutes."]}}